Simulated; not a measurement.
{"formula": "Y8Pd2Au", "space_group": "C2/m", "property": "magnetic moments under pressure", "method": {"name": "r²SCAN, from cells of slightly less and more volume with the shape and atoms relaxed, at 0 K", "program": "dft", "known_error": "In our tests of r²SCAN on three strongly magnetic metals, the net moment's fall with pressure was within 12% of the measured one in two of them, but three times too small in YFe₂, and in 29 crystals whose d ln m/d ln V was 1 or more, another meta-GGA found no magnetic order in half, and typically differed by a factor of two in the rest."}, "notes": ["The values leave out spin–orbit coupling."], "caution": "The crystal's structure or ground state is in some doubt; see the notes after the results.", "values": {"log_moment_slope_with_log_volume": 0.62, "hydrostatic_bulk_modulus_GPa": 56.2}, "structure": {"cell": {"a": 17.877, "b": 5.144, "c": 6.775, "beta": 106.83}, "sites": [["Y", "4i", 0.0916, 0, 0.4577], ["Y", "4i", 0.1721, 0, 0.9879], ["Y", "4i", 0.2969, 0, 0.6658], ["Y", "4i", 0.4658, 0, 0.2133], ["Pd", "4i", 0.32, 0, 0.2729], ["Au", "2a", 0, 0, 0]], "relaxed_in": "r²SCAN", "starting_structure": "a calculated one from the Alexandria database"}, "ground_state": {"method": "r²SCAN", "program": "dft", "energy_above_hull_meV_per_atom": 67, "magnetic_order": "ferromagnetic"}, "notes_on_the_results": {"notes": ["With 2% less and more volume (steps of 0.02 in ln V), and the shape and atoms relaxed, in the same magnetic order, the pressure changes by +1.17 and −1.08 GPa, which is a bulk modulus of 56.2 GPa. Each 1% of volume changes a by 0.38%, b by 0.31% and c by 0.24%, and the angles too.", "The integral of the spin density's size, which is 0.13 μB per atom, changes by −1.49% when squeezed and by +0.98% when stretched, so d ln m/d ln V is 0.62. The net moment changes by −0.022 and +0.067 μB per formula unit.", "The remaining notes are on the crystal's structure and ground state.", "DFT often gives a metal weak moments that the real one lacks, so this one's may not be real."]}, "run_times": {"this_property": ["r²SCAN relaxation in a fixed cell, 9 runs (11 atoms, 320 k-points, spin-polarised): from 2.5 min (3 steps) to 11 min (5 steps) on 16 vCPUs (Intel Xeon), summing to 41 min."]}}